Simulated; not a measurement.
{"material": "amorphous SiO₂/largely crystalline HfO₂ with an oxide layer of 75% Th and 25% Ge", "family": "dipole layers between amorphous silica and largely crystalline hafnia", "design": {"dopant": "Ge", "codopant": "Th", "share": 75}, "added_cations_1e14_per_cm2": {"Ge": 1.81, "Th": 5.44}, "method": "Learned potentials made this structure. NEP89 quenched the two films, and PET-MAD relaxed them, and then, with every mass set to 25 u, melted the middle of the stack at 5000 K, held it at 3200 K for 4.5 ps, cooled it to 1400 K in 9 ps and then to 100 K, and relaxed it. r²SCAN at 500 eV (PAW, Γ point, dipole correction) then relaxed it for up to 12 steps, towards 0.12 eV/Å. Atoms tagged 0 stayed where the potentials put them, and those tagged 2 moved as one body. The undoped stacks' and crystalline oxides' values were calculated beforehand in the DFT code, with the same PAW files. A threshold shift is the vacuum step of a blank, which is the same stack with a layer of HfO₂, less this stack's.", "check_against_measurements": "This method missed its check: for six elements, differences between mean shifts were 0.32 V off, where 0.25 was allowed and predicting no change gives 0.44. That supports a large change's direction, and not its size. The other quantities are unchecked. No measured shift was compared for Ge. No measured shift was compared for Th.", "limits": "There is no silicon channel, gate metal or fixed charge, and the layer was put at the interface by hand. The potentials have no explicit long-range electrostatics. PET-MAD's energies favour large dipoles more than r²SCAN's do, so it probably exaggerates differences between layers. The slab's free faces can set its gap. The melt's height is fixed by an assumed volume for each oxide, which the added thickness mostly repeats.", "note": "This is one small glass. Its step scatters from glass to glass by 0.6 to 1.2 V, depending on the layer, so only the mean of many is a prediction. A state's shares are as the DFT code divides it among the atoms, and another division would give other shares.", "zero_of_the_shifts": "The blank only adds HfO₂ to HfO₂, which should shift nothing, yet its vacuum step lies 0.26 ± 0.05 V from that of the stack with no layer, for an unknown cause. So the zero of these shifts is unsure by about that much, and those from the blank were mostly more negative than the measured ones.", "threshold_shift_of_all_cells_V": {"mean": -0.305, "standard_error": 0.062, "cells": 126, "mean_from_the_stack_with_no_layer": -0.036}, "r2SCAN": {"vacuum_step_hafnia_less_silica_eV": -1.279, "slab_gap_eV": 4.134, "highest_filled_state_shares": {"Si": 0.01, "O": 0.93, "Hf": 0.02, "Th": 0.04, "Ge": 0.0}, "lowest_empty_state_shares": {"Si": 0.0, "O": 0.41, "Hf": 0.56, "Th": 0.02, "Ge": 0.02}, "threshold_shift_V": -0.804, "largest_force_left_eV_per_angstrom": 0.089, "dopants": {"Ge": {"effective_coordination_number": 4.33, "oxygen_bond_angstrom": 1.806, "share_of_its_oxygens_on_Si": 0.0, "share_of_its_oxygens_on_Hf": 0.89}, "Th": {"effective_coordination_number": 5.07, "oxygen_bond_angstrom": 2.313, "share_of_its_oxygens_on_Si": 0.58, "share_of_its_oxygens_on_Hf": 0.31}}, "Si_O_Si_bridges": 41, "oxygens_on_one_Si": 14, "O_O_bonds": 0}, "structure_from_the_learned_potentials": {"cell_angstrom": [10.5, 10.5, 30.0], "elements": "Si Si Si O O Si O Si O O O O O Si O Si O Si O O O Si O O Si O O O O O Si Si Si O Si Si O Si O O O O Si O Si O O O O O Si Si O O O Si Si O O O Si O O Si O O O O O O O O Hf O O O Hf O O O O O O O O O O O Hf Hf O O O O Hf O Hf Hf Hf Hf Hf O O O O Hf O Hf O Hf Hf O O O O Hf O O Hf O Hf Hf Hf O O Hf Hf O Hf Hf O O O O Hf O O O O O O O O O Th O O O O Th O Th O O O Th Ge Th O Ge O O O O Th O O O", "tags": "100000100111101010100010000011111100110000011010001111111110111101101000122212212212222111111221112121211212122211211122211221112212212111221221111111111111111111111111", "positions_angstrom": [[4.536, 7.752, 11.68], [4.351, 6.326, 9.083], [2.448, 8.462, 8.234], [2.838, 4.144, 6.394], [7.627, 9.33, 5.536], [5.653, 1.527, 7.983], [5.197, 0.728, 9.293], [7.677, 0.293, 6.231], [6.146, 0.677, 6.664], [10.297, 6.725, 10.78], [7.989, 2.092, 12.626], [4.06, 6.53, 10.675], [6.699, 9.026, 14.495], [7.079, 5.138, 6.336], [7.751, 6.571, 14.16], [1.261, 4.443, 6.644], [1.737, 4.694, 10.935], [0.442, 7.311, 6.585], [5.966, 7.423, 12.413], [1.574, 8.473, 6.851], [0.241, 3.421, 5.843], [9.214, 2.897, 6.159], [8.987, 4.133, 14.827], [8.537, 1.519, 5.5], [8.112, 7.9, 6.166], [5.745, 7.101, 8.925], [7.882, 7.853, 7.787], [10.353, 6.924, 8.036], [0.825, 2.403, 10.231], [6.563, 7.626, 17.092], [10.473, 7.72, 9.501], [8.951, 10.06, 10.767], [7.954, 4.973, 13.875], [9.717, 4.278, 10.253], [7.291, 6.694, 8.776], [4.309, 4.074, 7.072], [7.9, 9.96, 18.87], [5.324, 6.722, 16.565], [3.362, 9.729, 8.582], [4.557, 2.524, 7.385], [8.149, 4.062, 5.775], [8.451, 0.153, 7.648], [8.473, 1.536, 8.517], [9.389, 8.904, 9.737], [4.073, 10.273, 9.923], [7.405, 5.312, 7.928], [1.441, 8.37, 9.512], [3.285, 7.091, 8.148], [7.002, 2.208, 8.587], [9.685, 7.836, 5.732], [6.425, 7.486, 13.969], [9.114, 5.63, 10.954], [7.879, 6.362, 10.224], [2.783, 5.431, 13.353], [8.663, 4.976, 12.367], [0.542, 10.048, 13.189], [3.077, 1.278, 12.33], [8.932, 1.05, 10.002], [4.766, 9.088, 10.757], [4.376, 4.826, 8.507], [2.183, 4.25, 12.486], [3.527, 8.123, 12.844], [10.22, 10.376, 11.776], [0.821, 3.939, 9.803], [0.984, 4.418, 8.264], [3.075, 0.631, 10.84], [7.624, 9.872, 11.6], [9.368, 2.627, 7.757], [0.947, 8.562, 13.45], [7.318, 6.586, 5.602], [1.026, 5.926, 6.006], [5.529, 4.662, 6.147], [1.295, 9.959, 20.36], [3.794, 6.409, 22.678], [6.281, 1.163, 24.437], [3.794, 9.909, 22.679], [6.467, 2.919, 20.283], [6.324, 6.41, 22.48], [1.076, 6.405, 22.501], [7.702, 1.186, 20.648], [6.28, 4.661, 24.434], [3.482, 1.156, 24.497], [5.204, 1.154, 20.738], [8.721, 8.157, 24.5], [1.036, 4.656, 24.457], [6.281, 8.166, 24.43], [9.051, 2.902, 22.685], [7.661, 7.88, 20.121], [6.532, 9.876, 20.39], [3.805, 8.059, 19.034], [2.644, 9.971, 18.609], [2.398, 4.67, 20.334], [2.404, 6.558, 18.714], [6.323, 9.916, 22.476], [2.333, 6.407, 24.08], [3.972, 7.608, 16.926], [1.234, 6.427, 20.333], [10.262, 10.26, 16.267], [10.168, 1.154, 22.98], [9.058, 1.241, 19.112], [7.574, 9.908, 24.065], [2.435, 8.236, 20.553], [1.078, 9.908, 22.499], [8.877, 0.985, 16.976], [7.726, 4.78, 19.948], [2.333, 2.905, 24.08], [10.079, 6.355, 18.947], [10.166, 4.654, 22.983], [10.228, 3.035, 19.001], [7.574, 6.407, 24.067], [2.333, 9.907, 24.081], [9.05, 9.905, 22.683], [5.421, 5.113, 16.892], [1.156, 1.268, 16.67], [6.326, 2.906, 22.477], [1.314, 2.895, 20.366], [6.608, 4.195, 14.286], [8.98, 4.54, 17.374], [7.574, 2.904, 24.066], [3.481, 8.157, 24.496], [4.912, 4.659, 22.961], [3.525, 4.646, 18.493], [6.336, 6.329, 20.416], [1.078, 2.901, 22.498], [3.796, 2.908, 22.681], [9.248, 8.278, 18.928], [3.931, 1.264, 19.097], [5.352, 4.584, 20.93], [4.911, 8.161, 22.959], [4.913, 1.159, 22.96], [10.404, 8.249, 20.729], [1.037, 8.158, 24.457], [8.72, 4.654, 24.498], [4.077, 0.87, 16.962], [10.167, 8.157, 22.982], [7.518, 2.512, 18.537], [10.435, 1.14, 20.785], [2.488, 1.112, 20.612], [1.037, 1.158, 24.457], [8.723, 1.153, 24.499], [10.377, 4.698, 20.806], [9.051, 6.406, 22.688], [3.48, 4.658, 24.495], [6.671, 1.26, 15.464], [6.847, 9.835, 16.792], [4.414, 0.812, 13.079], [1.673, 0.762, 13.046], [5.18, 8.187, 20.81], [4.895, 6.317, 19.067], [7.092, 3.42, 16.394], [10.0, 0.144, 14.315], [2.495, 7.308, 14.623], [0.734, 6.175, 15.365], [9.069, 8.733, 16.892], [5.276, 9.852, 18.793], [9.982, 2.4, 12.071], [9.335, 4.669, 19.147], [0.55, 4.199, 15.929], [10.464, 9.994, 18.745], [2.51, 0.161, 16.87], [3.079, 2.895, 12.295], [5.02, 3.023, 18.816], [2.503, 4.552, 16.83], [5.22, 6.878, 14.903], [6.57, 0.569, 13.258], [2.548, 2.734, 18.749], [1.752, 9.332, 16.022], [0.851, 3.698, 13.34]]}, "structure_after_r2SCAN": {"cell_angstrom": [10.5, 10.5, 30.0], "elements": "Si Si Si O O Si O Si O O O O O Si O Si O Si O O O Si O O Si O O O O O Si Si Si O Si Si O Si O O O O Si O Si O O O O O Si Si O O O Si Si O O O Si O O Si O O O O O O O O Hf O O O Hf O O O O O O O O O O O Hf Hf O O O O Hf O Hf Hf Hf Hf Hf O O O O Hf O Hf O Hf Hf O O O O Hf O O Hf O Hf Hf Hf O O Hf Hf O Hf Hf O O O O Hf O O O O O O O O O Th O O O O Th O Th O O O Th Ge Th O Ge O O O O Th O O O", "tags": "100000100111101010100010000011111100110000011010001111111110111101101000122212212212222111111221112121211212122211211122211221112212212111221221111111111111111111111111", "positions_angstrom": [[4.537, 7.752, 11.662], [4.351, 6.326, 9.083], [2.448, 8.462, 8.234], [2.838, 4.144, 6.394], [7.627, 9.33, 5.536], [5.653, 1.527, 7.983], [5.213, 0.721, 9.294], [7.677, 0.293, 6.231], [6.146, 0.677, 6.664], [10.323, 6.716, 10.766], [7.906, 2.101, 12.486], [4.037, 6.542, 10.664], [6.76, 9.029, 14.333], [7.079, 5.138, 6.336], [7.878, 6.597, 14.004], [1.261, 4.443, 6.644], [1.722, 4.688, 10.9], [0.442, 7.311, 6.585], [6.008, 7.401, 12.295], [1.574, 8.473, 6.851], [0.241, 3.421, 5.843], [9.214, 2.897, 6.159], [8.999, 4.034, 14.662], [8.537, 1.519, 5.5], [8.112, 7.9, 6.166], [5.745, 7.101, 8.925], [7.882, 7.853, 7.787], [10.353, 6.924, 8.036], [0.8, 2.385, 10.24], [6.678, 7.642, 16.977], [10.499, 7.711, 9.491], [8.988, 10.042, 10.695], [8.01, 4.982, 13.768], [9.71, 4.278, 10.159], [7.291, 6.694, 8.776], [4.309, 4.074, 7.072], [7.964, 10.116, 18.64], [5.405, 6.802, 16.422], [3.362, 9.729, 8.582], [4.557, 2.524, 7.385], [8.149, 4.062, 5.775], [8.451, 0.153, 7.648], [8.473, 1.536, 8.517], [9.421, 8.898, 9.661], [4.071, 10.279, 9.912], [7.405, 5.312, 7.928], [1.465, 8.356, 9.522], [3.285, 7.091, 8.148], [7.002, 2.208, 8.587], [9.685, 7.836, 5.732], [6.521, 7.478, 13.828], [9.144, 5.619, 10.887], [7.896, 6.366, 10.212], [2.817, 5.444, 13.276], [8.71, 4.917, 12.276], [0.549, 10.07, 13.089], [3.066, 1.301, 12.284], [8.934, 1.047, 9.983], [4.768, 9.112, 10.765], [4.376, 4.826, 8.507], [2.202, 4.254, 12.438], [3.568, 8.132, 12.854], [10.264, 10.368, 11.668], [0.812, 3.912, 9.784], [0.984, 4.418, 8.264], [3.071, 0.663, 10.791], [7.664, 9.797, 11.513], [9.368, 2.627, 7.757], [0.931, 8.587, 13.379], [7.318, 6.586, 5.602], [1.026, 5.926, 6.006], [5.529, 4.662, 6.147], [1.348, 10.12, 20.088], [3.853, 6.568, 22.407], [6.34, 1.322, 24.166], [3.853, 10.068, 22.408], [6.506, 3.068, 20.037], [6.383, 6.569, 22.209], [1.136, 6.564, 22.23], [7.758, 1.336, 20.433], [6.34, 4.82, 24.163], [3.541, 1.314, 24.227], [5.248, 1.306, 20.47], [8.78, 8.316, 24.229], [1.095, 4.815, 24.186], [6.34, 8.325, 24.159], [9.11, 3.061, 22.415], [7.709, 8.034, 19.889], [6.587, 10.035, 20.135], [3.853, 8.232, 18.801], [2.69, 10.143, 18.348], [2.442, 4.845, 20.064], [2.436, 6.747, 18.435], [6.382, 10.075, 22.205], [2.392, 6.565, 23.81], [4.1, 7.788, 16.71], [1.287, 6.586, 20.054], [10.297, 10.399, 16.106], [10.228, 1.313, 22.709], [9.11, 1.39, 18.884], [7.633, 10.066, 23.794], [2.478, 8.4, 20.307], [1.137, 10.066, 22.229], [8.958, 1.19, 16.756], [7.77, 4.932, 19.714], [2.392, 3.064, 23.809], [10.116, 6.498, 18.682], [10.225, 4.813, 22.712], [10.307, 3.202, 18.707], [7.633, 6.566, 23.796], [2.392, 10.066, 23.81], [9.11, 10.064, 22.413], [5.379, 5.198, 16.779], [1.227, 1.445, 16.386], [6.385, 3.064, 22.207], [1.378, 3.074, 20.092], [6.617, 4.294, 14.177], [8.946, 4.659, 17.141], [7.633, 3.062, 23.796], [3.54, 8.315, 24.226], [4.971, 4.818, 22.69], [3.605, 4.804, 18.194], [6.389, 6.483, 20.153], [1.137, 3.06, 22.227], [3.856, 3.067, 22.411], [9.286, 8.417, 18.686], [3.973, 1.422, 18.828], [5.395, 4.733, 20.659], [4.97, 8.319, 22.688], [4.973, 1.318, 22.689], [10.448, 8.417, 20.461], [1.096, 8.317, 24.187], [8.779, 4.812, 24.227], [4.128, 1.022, 16.698], [10.226, 8.316, 22.712], [7.588, 2.656, 18.342], [10.492, 1.302, 20.517], [2.54, 1.28, 20.341], [1.097, 1.317, 24.186], [8.783, 1.312, 24.228], [10.422, 4.842, 20.539], [9.11, 6.565, 22.417], [3.539, 4.817, 24.224], [6.688, 1.239, 15.265], [6.851, 9.879, 16.575], [4.352, 0.789, 13.079], [1.663, 0.796, 12.978], [5.23, 8.356, 20.556], [4.906, 6.487, 18.862], [7.082, 3.42, 16.217], [9.983, 0.25, 14.15], [2.434, 7.282, 14.564], [0.655, 6.14, 15.155], [9.091, 8.876, 16.664], [5.331, 9.994, 18.533], [9.938, 2.404, 12.07], [9.364, 4.822, 18.882], [0.565, 4.175, 15.798], [10.523, 10.142, 18.466], [2.563, 0.313, 16.591], [3.118, 2.916, 12.238], [5.096, 3.141, 18.527], [2.567, 4.773, 16.558], [5.35, 6.863, 14.773], [6.526, 0.538, 13.049], [2.609, 2.911, 18.474], [1.766, 9.457, 15.833], [0.895, 3.682, 13.306]]}, "run_times": ["melt and quench of 2 cells with the learned potential PET-MAD, 64 runs (168 atoms): 3,576 to 6,918 s each on 4 vCPUs (AMD EPYC, Intel Xeon).", "r²SCAN relaxation, 127 runs (168 atoms): 183 to 1,219 s each on 16 vCPUs (AMD EPYC, Intel Xeon).", "HSE06 single point, 4 runs (168 atoms): 518 to 1,259 s each on 16 vCPUs (AMD EPYC, Intel Xeon)."]}